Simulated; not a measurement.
{"formula": "BaHgS2", "space_group": "Pmc2_1", "property": "piezoelectric response", "method": {"name": "r²SCAN+rVV10, from the Berry phases and stresses of strained cells, the Born charges and the vibrations at Γ, at 0 K, with the response to a field in r²SCAN", "program": "dft", "known_error": "In our tests of r²SCAN on three crystals like wurtzite, d₃₃ was 2 to 20% from the measured one, and a soft crystal's coefficients, or those whose electrons' and atoms' parts largely cancel, can be much further off."}, "notes": ["The coefficients are the independent ones of one domain, in Voigt's notation, with x along a and y in the plane of a and b. e is for a held strain, and d for a free crystal. Both change sign in the inverted crystal.", "The values leave out spin–orbit coupling.", "The remaining notes are on the crystal's structure and ground state.", "The gap in r²SCAN+rVV10 is typically 20 to 30% too narrow, by our tests."], "structure": {"cell": {"a": 4.218, "b": 14.363, "c": 7.337}, "sites": [["Ba", "2a", 0, 0.1015, 0], ["Ba", "2a", 0, 0.3911, 0.3221], ["Hg", "2b", 0.5, 0.142, 0.5035], ["Hg", "2b", 0.5, 0.3523, 0.8395], ["S", "2a", 0, 0.2234, 0.6155], ["S", "2b", 0.5, 0.0159, 0.2745], ["S", "2b", 0.5, 0.262, 0.1067], ["S", "2b", 0.5, 0.4688, 0.6142]], "relaxed_in": "r²SCAN+rVV10", "starting_structure": "a measured one from the Crystallography Open Database"}, "values": {"largest_longitudinal_e_C_per_m2": 0.52, "largest_longitudinal_d_pC_per_N": 13.2, "largest_shear_d_pC_per_N": 26.7, "size_of_hydrostatic_d_pC_per_N": 4.4, "largest_longitudinal_g_mV_m_per_N": 90.4, "largest_thickness_coupling_k2_percent": 3.0, "largest_shear_thickness_coupling_k2_percent": 7.1, "largest_clamped_film_e31f_C_per_m2": 0.46, "largest_harvesting_figure_GPa": 1.4, "e_C_per_m2": {"e15": 0.43, "e24": 0.06, "e31": 0.4, "e32": 0.0, "e33": 0.17}, "d_pC_per_N": {"d15": 26.7, "d24": 2.3, "d31": 6.4, "d32": -4.0, "d33": 2.0}, "elastic_constants_GPa": {"C11": 72.7, "C12": 30.0, "C13": 26.3, "C22": 64.1, "C23": 33.1, "C33": 66.9, "C44": 26.5, "C55": 16.1, "C66": 19.0}}, "ground_state": {"method": "r²SCAN+rVV10", "program": "dft", "energy_above_hull_meV_per_atom": 0, "magnetic_order": "none"}, "notes_on_the_results": {"notes": ["The longitudinal e is largest in size along (x, y, z) = (0.79, 0.00, 0.62), at +0.52 C/m². Of that, −0.07 comes from the electrons with the atoms held, and +0.59 from the atoms' shifts.", "A plate's most nearly longitudinal thickness vibration has a coupling k² of up to 3.0%, with the plate's normal along (x, y, z) = (0.75, 0.00, 0.66). Along it, the static permittivity with the cell held is 15.3, and the stiffness against stretching is 65 GPa. A shear thickness vibration's k² is up to 7.1%, with the normal along a. Its motion is along (x, y, z) = (0.00, 0.00, 1.00), with an e of 0.43 C/m² in size and a stiffness at zero field of 16.1 GPa. The static permittivity along that normal is 16.9.", "In a film that its substrate holds in the plane, the transverse coefficient e₃₁,f, which is the charge on its faces for a stretch in the plane, is up to 0.46 C/m² in size, with the film's normal along (x, y, z) = (0.87, 0.00, 0.50). With that normal, e₃₁,f is −0.46 C/m² for a stretch along (x, y, z) = (−0.50, 0.00, 0.87), against −0.25 for one across that. Of the −0.46, +0.07 comes from the electrons with the atoms held, and −0.53 from the atoms' shifts. The harvesting figure e₃₁,f²/ε is up to 1.4 GPa, with the normal along (x, y, z) = (0.86, 0.00, 0.51), where the film's relative permittivity is 16.5.", "In size, the largest longitudinal d is 13.2 pC/N, along (x, y, z) = (0.80, 0.00, 0.59). The largest voltage coefficient g of a plate with electrodes on its faces, which is d over the free crystal's permittivity, both along its normal, is 90.4 mV m/N, along (x, y, z) = (0.77, 0.00, 0.64). The largest shear coefficient of any cut is 26.7 pC/N in size, with the field along a, and the shear in a plane that contains the field. The hydrostatic coefficient, which is the polarisation that an equal pressure on all sides gives, is 4.4 pC/N in size. For a field along the polar axis, in whichever sense gives the larger result, the least of the three principal strain coefficients is −4.0 pC/N."]}, "run_times": {"this_property": ["r²SCAN+rVV10 finite-difference Γ-point phonons with their ground state (16 atoms, 60 k-points): 3.3 min on 16 vCPUs (AMD EPYC).", "r²SCAN DFPT permittivity and Born charges with their ground state (16 atoms, 60 k-points, further k-points of its own for the field's response): 55 s on 16 vCPUs (AMD EPYC).", "r²SCAN+rVV10 single point with Berry-phase polarisation, 7 runs (16 atoms, 120 k-points): 16 to 21 s each on 16 vCPUs (AMD EPYC), summing to 2.1 min.", "Together these used 1.7 vCPU-hours."]}}